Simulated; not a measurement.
{"formula": "Zr4Co4Ge7", "space_group": "I4/mmm", "property": "Bader charges", "method": {"name": "r²SCAN, with Bader's analysis of the density", "program": "our DFT code", "known_error": "In our tests on over 100 crystals, our DFT code's and VASP's mean charges of an element differed by 0.01 e in the median, and by about 0.3 e at most, in perchlorates, where our DFT code's match a calculation with all the electrons."}, "notes": ["Sites are numbered by element in the order of the structure's list, and are given only where an element's atoms differ by 0.05 e or more.", "A Bader charge is not an oxidation state: in a salt it's usually smaller, and in an alloy it also counts how the atoms share the space.", "Our own script averages the atoms' charges, and gives any maximum of the density on a bond between two like atoms of a non-metal or metalloid to those atoms.", "Electrons between the atoms, as in an electride, count as an atom's unless the density has a maximum there."], "caution": "The crystal's structure or ground state is in some doubt; see the notes after the results.", "values": {"mean_charges_e": {"Zr": 1.41, "Co": -0.26, "Ge": -0.66}, "charges_of_unlike_sites_e": {"Ge1": -1.41, "Ge2": -0.87, "Ge3": -0.08, "Ge4": -0.65}, "mean_basin_volumes_Å3": {"Zr": 14.4, "Co": 12.1, "Ge": 17.3}}, "structure": {"cell": {"a": 13.169, "c": 5.237}, "sites": [["Zr", "8h", 0.361, 0.361, 0], ["Zr", "8i", 0.1967, 0, 0], ["Co", "16k", 0.1477, 0.6477, 0.25], ["Ge", "4e", 0, 0, 0.2503], ["Ge", "8h", 0.2082, 0.2082, 0], ["Ge", "8i", 0.4065, 0, 0], ["Ge", "8j", 0.2069, 0.5, 0]], "relaxed_in": "r²SCAN", "starting_structure": "a calculated one from the Materials Project"}, "ground_state": {"method": "r²SCAN", "program": "our DFT code", "energy_above_hull_meV_per_atom": 0, "magnetic_order": "antiferromagnetic"}, "notes_on_the_results": {"notes": ["The remaining notes are on the crystal's structure and ground state.", "DFT often gives a metal weak moments that the real one lacks, so this one's may not be real."]}, "run_times": {"this_property": ["Our DFT code, r²SCAN single point with Bader charges (30 atoms, 192 k-points, spin-polarised): 3.1 min on 16 vCPUs (AMD EPYC)."]}}